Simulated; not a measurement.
{"formula": "Rb3AuF7", "space_group": "P4/mbm", "property": "electric field gradients and quadrupole couplings", "method": {"name": "r²SCAN", "program": "dft", "known_error": "These runs use the DFT code's usual PAW data, as the ground state did."}, "notes": ["The gradients are for atoms at rest. Vzz is the tensor's principal value of largest size. A coupling is the size of eQVzz/h, for the isotope's tabulated quadrupole moment Q (Stone, IAEA, INDC(NDS)-0833, 2021). A site's number counts its element's sites in the structure's order.", "Spin–orbit coupling is left out, which can move the gradients at and beside Au. In our tests it moved some heavy elements' by next to nothing, and Bi's in Bi₂Se₃ by over half.", "The gradients are those of the magnetic state, whose order, uneven filling of the orbitals or slight distortion can give a site a gradient or an asymmetry that the structure's symmetry forbids. Where it makes a site's atoms differ, the largest is given. An NQR line leaves out the hyperfine field of that order, which would split it.", "The remaining notes are on the crystal's structure and ground state.", "r²SCAN can choose the wrong magnetic order, or give one to a crystal that really has none."], "caution": "The crystal's structure or ground state is in some doubt; see the notes after the results.", "values": {"sites": {"Rb1": {"Vzz_1e21_V_per_m2": -2.18, "asymmetry": 0.0, "isotope": "87Rb", "quadrupole_coupling_size_MHz": 7.04, "highest_NQR_line_MHz": 3.52}, "Rb2": {"Vzz_1e21_V_per_m2": 2.9, "asymmetry": 0.4, "isotope": "87Rb", "quadrupole_coupling_size_MHz": 9.35, "highest_NQR_line_MHz": 4.8}, "Au": {"Vzz_1e21_V_per_m2": 32.7, "asymmetry": 0.12, "Vzz_axis": "at right angles to c (towards a neighbouring F)", "isotope": "197Au", "quadrupole_coupling_size_MHz": 432, "highest_NQR_line_MHz": 217}, "F1": {"Vzz_1e21_V_per_m2": 0.89, "asymmetry": 0.0}, "F2": {"Vzz_1e21_V_per_m2": 25.0, "asymmetry": 0.03}, "F3": {"Vzz_1e21_V_per_m2": 18.7, "asymmetry": 0.05}}}, "structure": {"cell": {"a": 8.059, "c": 6.205}, "sites": [["Rb", "2a", 0, 0, 0], ["Rb", "4h", 0.1831, 0.6831, 0.5], ["Au", "2d", 0, 0.5, 0], ["F", "2b", 0, 0, 0.5], ["F", "4g", 0.168, 0.668, 0], ["F", "8k", 0.3783, 0.8783, 0.2424]], "relaxed_in": "r²SCAN", "starting_structure": "a calculated one from the Alexandria database"}, "ground_state": {"method": "r²SCAN", "program": "dft", "energy_above_hull_meV_per_atom": 23, "magnetic_order": "antiferromagnetic"}, "notes_on_the_results": {"notes": ["Among the atoms of Au, Vzz lies along 2 different directions.", "By Löwdin's projections in the DFT code, Au's d orbitals hold 8.55 electrons, and dxy + dx²−y² − (dxz + dyz)/2 − dz² is +0.45, with z along the axis of Vzz. These counts move charge from anions to cations, so they compare only between sites with like neighbours, and to about 0.03 electron. A positive imbalance makes Vzz more positive, but uneven p orbitals, which aren't counted, often outweigh it.", "The gradient at Au is less sure than the known error says. Those of linear gold(I) were 11 to 38% too small, and those of square-planar gold(III) up to 1.9 mm/s off, most of all where the measured one is near zero.", "The remaining notes are on the crystal's structure and ground state.", "Without a U, the gap in r²SCAN of a compound with moments on an open d shell can be several times too narrow."]}, "run_times": {"this_property": ["r²SCAN single point with electric field gradients (44 atoms, 75 k-points, spin-polarised): 58 s on 16 vCPUs (Intel Xeon).", "r²SCAN single point (44 atoms, 75 k-points, spin-polarised): 32 s on 16 vCPUs (Intel Xeon).", "Together these used 24 vCPU-minutes."]}}